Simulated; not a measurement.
{"formula": "Y3Cu4Sn4", "space_group": "Immm", "property": "relaxed structure and formation energy", "method": {"name": "r²SCAN", "program": "dft", "known_error": "On alloys and other crystals with few anions or none in our tests, it missed measured formation enthalpies by 0.05 eV per atom and volumes by 1.5% on average."}, "notes": ["A learned potential took the relaxation's first steps, and DFT finished it. No distortion of lower symmetry was looked for, except any that an order of spins or orbitals brings, so the crystal may be unstable against one.", "The values with spin–orbit coupling rest on a further run, with no atom moved. All the others leave it out.", "The hull is built from a list of measured and predicted phases of these elements, in the same method. Most of those were relaxed by a learned potential and then loosely by DFT, which in a few left the potential's cell as it was.", "In our tests the cohesive energies of 22 transition metals missed by 0.4 eV per atom on average, and a compound carries its elements' errors in proportion.", "The states at the Fermi level are averaged over about 0.1 eV.", "A label such as Y1 counts that element's sites, in the structure's order.", "The formation energy is relative to hcp Y (ferromagnetic in r²SCAN, unlike the real metal; the moments lower it by about 40 meV per atom), fcc Cu and grey Sn.", "r²SCAN puts grey tin, the reference for Sn, about 0.1 eV per atom too far below white tin, the metal (against the real difference in Mehl et al., arXiv:2010.07168). So a metal's formation energy can be about 0.1 eV too high for each Sn atom, as our fit to measured intermetallics also finds, with a wide scatter. That changes its energy above the hull only where elemental Sn is a competing phase."], "structure": {"cell": {"a": 4.453, "b": 6.933, "c": 14.659}, "sites": [["Y", "2a", 0, 0, 0], ["Y", "4j", 0.5, 0, 0.3684], ["Cu", "8l", 0, 0.3139, 0.3296], ["Sn", "4h", 0, 0.2024, 0.5], ["Sn", "4i", 0, 0, 0.2166]], "relaxed_in": "r²SCAN", "before_relaxation": {"source": "a calculated one from the Materials Project", "space_group": "Immm", "cell": {"a": 4.454, "b": 6.937, "c": 14.652}, "sites": [["Y", "2a", 0, 0, 0], ["Y", "4j", 0.5, 0, 0.3683], ["Cu", "8l", 0, 0.313, 0.3286], ["Sn", "4h", 0, 0.2024, 0.5], ["Sn", "4i", 0, 0, 0.2163]]}}, "values": {"formation_energy_eV_per_atom": -0.567, "energy_above_hull_meV_per_atom": 0, "cohesive_energy_eV_per_atom": 4.29, "band_gap_eV": 0.0, "states_at_fermi_level_per_eV_per_atom": 0.19, "unenhanced_sommerfeld_coefficient_mJ_per_K2_per_mol_of_atoms": 0.46, "density_g_per_cm3": 7.31, "volume_Å3_per_atom": 20.57, "magnetic_order": "none", "formation_energy_with_spin_orbit_eV_per_atom": -0.568, "band_gap_with_spin_orbit_eV": 0.0, "states_at_fermi_level_with_spin_orbit_per_eV_per_atom": 0.19, "dimensions_of_bonding": 3, "is_polar": false, "nearest_neighbours_Å": {"Cu–Cu": 2.58, "Cu–Sn": 2.61, "Y–Sn": 3.04}, "neighbours": {"Y1": "6 Sn (4 at 3.04 and 2 at 3.18 Å)", "Y2": "6 Sn (2 at 3.15 and 4 at 3.26 Å), 6 Cu (4 at 3.16 and 2 at 3.18 Å) and 3 Y (1 at 3.86 and 2 at 3.97 Å) [2 more Sn at 3.68 Å]", "Cu": "1 Cu at 2.58 Å, 4 Sn (1 at 2.61, 2 at 2.66 and 1 at 2.74 Å) and 3 Y (2 at 3.16 and 1 at 3.18 Å)", "Sn1": "2 Cu at 2.61 Å, 1 Sn at 2.81 Å and 6 Y (2 at 3.04 and 4 at 3.26 Å)", "Sn2": "6 Cu (4 at 2.66 and 2 at 2.74 Å) and 3 Y (2 at 3.15 and 1 at 3.18 Å) [2 more Y at 3.68 Å]"}, "lowest_mixture_of_other_formulas": [{"formula": "YCuSn", "space_group": "P6_3mc", "share_of_atoms": 0.818, "formation_energy_eV_per_atom": -0.674, "structure_is_from": "the Materials Project"}, {"formula": "Cu", "share_of_atoms": 0.091}, {"formula": "Sn", "share_of_atoms": 0.091}], "energy_above_that_mixture_meV_per_atom": -16}, "notes_on_the_results": {"notes": ["Another structure of this formula, one built by analogy with a form of Ho₃Cu₄Sn₄, in space group C2/m, is level with the crystal, and has nearly the same volume.", "The relaxed crystal is itself among the listed phases, one from the Materials Project, and the Materials Project or the COD lists a sample in its space group.", "No lower state came from starting with parallel spins."]}, "run_times": {"relaxation_and_ground_state": ["r²SCAN single point, 4 runs (11 atoms): from 15 s (135 k-points, light settings) to 69 s (135 k-points, spin-polarised, light settings) on 4 vCPUs (AMD EPYC), summing to 2.6 min.", "r²SCAN single point (11 atoms, 432 k-points): 13 s on 16 vCPUs (Intel Xeon).", "r²SCAN relaxation (11 atoms, 200 k-points, 5 steps): 19 s on 16 vCPUs (AMD EPYC).", "r²SCAN single point with band energies (11 atoms, 192 k-points, bands at 171 k-points): 21 s on 16 vCPUs (AMD EPYC).", "r²SCAN single point with density of states (11 atoms, 135 k-points, 1,080-point k-mesh for the density of states): 18 s on 16 vCPUs (AMD EPYC).", "r²SCAN+SOC single point with density of states (11 atoms, 135 k-points, 1,080-point k-mesh for the density of states): 4.5 min on 16 vCPUs (AMD EPYC).", "Together these used 1.7 vCPU-hours."]}}